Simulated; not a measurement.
{"formula": "ZnSe", "space_group": "P6_3mc", "property": "effective masses", "method": {"name": "r²SCAN without spin–orbit coupling or phonons, as the bare bands' conductivity masses, averaged over each edge's carriers at 300 K", "program": "The DFT code and BoltzTraP2 26.3.1", "known_error": "In our tests against HSE06 with spin–orbit coupling, r²SCAN's mean masses were 8% off for the electrons of 12 semiconductors and 13% off for the holes of nine, which were mostly too light."}, "notes": ["A carrier's mass is the harmonic mean over directions.", "The distance to the next band is the least at one k-point, among the states within 0.1 eV of the edge.", "Spin–orbit coupling splits a degenerate valence top, and can make the holes' density-of-states mass lighter.", "The remaining notes are on the crystal's structure and ground state.", "The gap in r²SCAN is typically 20 to 30% too narrow, by our tests."], "values": {"electron_mass_mₑ": 0.14, "electron_masses_by_direction_mₑ": {"in the ab plane": 0.14, "along c": 0.12}, "electron_density_of_states_mass_mₑ": 0.13, "effective_density_of_conduction_states_at_300_K_per_cm3": 1.2e+18, "conduction_bottom_at": "Γ", "distance_to_the_next_conduction_band_eV": 0.85, "hole_mass_mₑ": 0.96, "hole_masses_by_direction_mₑ": {"in the ab plane": 0.85, "along c": 1.3}, "hole_density_of_states_mass_mₑ": 1.5, "effective_density_of_valence_states_at_300_K_per_cm3": 4.7e+19, "valence_top_at": "Γ", "distance_to_the_next_valence_band_eV": 0.0}, "measured": ["Measured on ZnSe (F-43m): electron mass 0.14 m_e (298 K).", "Measured on ZnSe (F-43m): electron mass 0.142 m_e (from low-temperature measurements).", "Measured on ZnSe (F-43m): electron mass 0.13 m_e.", "Measured on ZnSe (zincblende, F-43m): electron mass 0.17 m_e (300 K, density-of-states).", "Measured on ZnSe (zincblende, F-43m): electron mass 0.14 m_e (300 K).", "Measured on ZnSe (zincblende, F-43m): electron mass 0.14 m_e.", "Measured on ZnSe (zincblende, F-43m): hole mass 0.6 m_e (300 K).", "Measured on ZnSe (zincblende, F-43m): hole mass 0.6 m_e.", "Measured on ZnSe (phase not stated): hole mass 0.6 m_e (300 K, zincblende and wurtzite not distinguished)."], "structure": {"cell": {"a": 4, "c": 6.57}, "sites": [["Zn", "2b", "1/3", "2/3", 0], ["Se", "2b", "1/3", "2/3", 0.374]], "relaxed_in": "r²SCAN", "starting_structure": "a measured one from the Crystallography Open Database"}, "ground_state": {"method": "r²SCAN", "program": "dft", "energy_above_hull_meV_per_atom": 0, "magnetic_order": "none"}, "notes_on_the_results": {"notes": ["Two bands meet at the valence top."]}, "run_times": {"this_property": ["r²SCAN single point with band energies, 6 runs (4 atoms, 144 k-points): from 4 s (bands at 32 k-points) to 23 s (bands at 320 k-points) on 4 vCPUs, summing to 75 s.", "BoltzTraP2, band interpolation and Boltzmann transport (4 atoms, 5 bands, 159 irreducible k-points): 30 s on 4 vCPUs (AMD EPYC).", "Together these used 7.0 vCPU-minutes."]}}